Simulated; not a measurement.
{"formula": "Ge5As2Te8", "space_group": "P-3m1", "property": "phonon spectrum", "method": {"name": "harmonic phonons by finite displacements in r²SCAN+rVV10", "program": "Our DFT code for the forces and phonopy 4.13 for the interpolation, with our own scripts for the force constants and sums", "known_error": "In our tests of r²SCAN, 11 of 136 crystals with a measured structure had an imaginary mode, and in 7 crystals whose lowest mode was at 20i to 73i cm⁻¹, VASP's lay within 9 cm⁻¹ of it."}, "notes": ["The force constants are from frozen waves at 4 distinct wavevectors, on a superlattice that is at least 8 Å across. One 10.5 Å across wasn't run, since it might have passed our limits on one calculation's memory, time or number of runs.", "The electrons are smeared by 0.15 eV, which weakens any anomaly that comes from the Fermi surface.", "The zone's boundary is listed only where a wave doubles the cell.", "In a metal an imaginary mode can depend on the functional: in our test on a compound without moments, one of about 70i cm⁻¹ in r²SCAN was a real 75 in PBEsol.", "The k-points can move a metal's low modes far: in our tests a denser mesh raised one by half in one metal, and made a large imaginary one real in another.", "The dispersion's lines are in the reciprocal axes of the conventional cell, and run from Γ up to the wave that doubles the primitive cell. A point with * is interpolated, which is least sure for the lowest branches, and can make a real mode imaginary. On a superlattice under 10 Å across, a low mode with * can be off by half or more, as one was in our test of HfVGe.", "A negative frequency is an imaginary one.", "The values leave out spin–orbit coupling."], "caution": "Some of these results are doubtful; see the notes after them.", "structure": {"cell": {"a": 4.149, "c": 27.005}, "sites": [["Ge", "1a", 0, 0, 0], ["Ge", "2d", "1/3", "2/3", 0.1286], ["Ge", "2d", "1/3", "2/3", 0.7424], ["As", "2c", 0, 0, 0.3884], ["Te", "2c", 0, 0, 0.1922], ["Te", "2d", "1/3", "2/3", 0.3201], ["Te", "2d", "1/3", "2/3", 0.5552], ["Te", "2d", "1/3", "2/3", 0.9359]], "relaxed_in": "r²SCAN+rVV10", "starting_structure": "a calculated one from the Materials Project"}, "values": {"has_imaginary_modes": true, "most_imaginary_frequency_cm-1": -90, "most_imaginary_at": "Γ", "highest_frequency_cm-1": 188, "optical_frequencies_at_gamma_cm-1": [-90, -90, -20, -20, 29, 29, 32, 43, 50, 50, 51, 51, 58, 67, 67, 70, 83, 83, 83, 83, 89, 96, 96, 104, 110, 110, 112, 112, 117, 117, 117, 120, 120, 122, 122, 122, 151, 161, 167, 169, 186, 188], "frequencies_at_zone_boundary_cm-1": {"A": [-76, -76, -42, -42, 13, 13, 14, 24, 27, 27, 31, 31, 50, 50, 51, 68, 68, 68, 82, 82, 88, 92, 92, 96, 96, 104, 108, 108, 110, 110, 116, 118, 118, 121, 121, 122, 122, 122, 122, 149, 162, 167, 169, 187, 187], "M": [-24, -15, 2, 25, 51, 51, 55, 61, 66, 68, 72, 72, 73, 78, 79, 79, 80, 84, 85, 87, 88, 90, 91, 92, 95, 97, 98, 99, 103, 106, 107, 109, 111, 113, 115, 116, 116, 121, 121, 123, 129, 150, 164, 172, 172], "L": [-24, -20, 24, 24, 43, 52, 54, 63, 67, 68, 72, 73, 74, 75, 77, 79, 80, 82, 86, 88, 89, 92, 93, 93, 94, 97, 98, 99, 103, 105, 107, 107, 111, 113, 116, 116, 116, 121, 121, 123, 126, 152, 163, 172, 172]}, "dispersion_cm-1": {"(ζ, 0, 0)": {"ζ = 0": [-90, -90, -20, -20, 0, 0, 0, 29, 29, 32, 43, 50, 50, 51, 51, 58, 67, 67, 70, 83, 83, 83, 83, 89, 96, 96, 104, 110, 110, 112, 112, 117, 117, 117, 120, 120, 122, 122, 122, 151, 161, 167, 169, 186, 188], "ζ = 1/4*": [38, 40, 43, 50, 55, 59, 63, 65, 66, 69, 70, 72, 74, 76, 79, 80, 82, 82, 85, 86, 89, 90, 94, 96, 97, 98, 99, 100, 102, 104, 104, 105, 106, 108, 111, 112, 119, 125, 126, 129, 132, 136, 143, 159, 160], "ζ = 1/2": [-24, -15, 2, 25, 51, 51, 55, 61, 66, 68, 72, 72, 73, 78, 79, 79, 80, 84, 85, 87, 88, 90, 91, 92, 95, 97, 98, 99, 103, 106, 107, 109, 111, 113, 115, 116, 116, 121, 121, 123, 129, 150, 164, 172, 172]}, "(ζ, ζ, 0)": {"ζ = 0": [-90, -90, -20, -20, 0, 0, 0, 29, 29, 32, 43, 50, 50, 51, 51, 58, 67, 67, 70, 83, 83, 83, 83, 89, 96, 96, 104, 110, 110, 112, 112, 117, 117, 117, 120, 120, 122, 122, 122, 151, 161, 167, 169, 186, 188], "ζ = 1/3*": [55, 56, 65, 65, 65, 68, 68, 69, 69, 85, 85, 85, 86, 88, 88, 89, 91, 91, 91, 96, 96, 98, 98, 101, 101, 101, 101, 103, 103, 103, 106, 110, 110, 113, 117, 117, 118, 118, 118, 119, 120, 123, 123, 129, 129], "ζ = 1/2": [-24, -15, 2, 25, 51, 51, 55, 61, 66, 68, 72, 72, 73, 78, 79, 79, 80, 84, 85, 87, 88, 90, 91, 92, 95, 97, 98, 99, 103, 106, 107, 109, 111, 113, 115, 116, 116, 121, 121, 123, 129, 150, 164, 172, 172]}, "(0, 0, ζ)": {"ζ = 0": [-90, -90, -20, -20, 0, 0, 0, 29, 29, 32, 43, 50, 50, 51, 51, 58, 67, 67, 70, 83, 83, 83, 83, 89, 96, 96, 104, 110, 110, 112, 112, 117, 117, 117, 120, 120, 122, 122, 122, 151, 161, 167, 169, 186, 188], "ζ = 1/4*": [-84, -84, -29, -29, 8, 8, 9, 28, 30, 30, 39, 39, 49, 50, 50, 68, 68, 68, 82, 82, 85, 88, 88, 92, 96, 96, 105, 110, 110, 110, 110, 117, 118, 118, 120, 120, 122, 122, 123, 151, 162, 167, 170, 187, 188], "ζ = 1/2": [-76, -76, -42, -42, 13, 13, 14, 24, 27, 27, 31, 31, 50, 50, 51, 68, 68, 68, 82, 82, 88, 92, 92, 96, 96, 104, 108, 108, 110, 110, 116, 118, 118, 121, 121, 122, 122, 122, 122, 149, 162, 167, 169, 187, 187]}}, "density_of_states": {"bin_width_cm-1": 10, "percent_of_modes": [0, 0, 1, 2, 4, 5, 8, 11, 14, 15, 15, 10, 6, 2, 3, 2, 2, 0, 0], "percent_imaginary": 0.9}, "mean_frequency_cm-1": null, "zero_point_energy_meV_per_atom": null, "vibrational_entropy_J_per_K_mol_atoms": null, "isochoric_heat_capacity_J_per_K_mol_atoms": null}, "ground_state": {"method": "r²SCAN+rVV10", "program": "our DFT code", "energy_above_hull_meV_per_atom": 37, "magnetic_order": "none"}, "notes_on_the_results": {"notes": ["The imaginary modes weren't calculated again with more k-points, although too few can make one where the bands are steep.", "There are imaginary modes at 4 of the 4 wavevectors that were calculated. The lowest calculated mode is 90i cm⁻¹ at Γ. It has 46% of its kinetic energy on Ge, 34% on Te and 20% on As, and moves the atoms mostly perpendicular to c. So the crystal, as calculated, would distort at 0 K, unless zero-point motion prevents it. Heat can make such a structure stable, which harmonic phonons can't show.", "The sums over the modes don't count as values, since they need every mode to be real. With every imaginary mode, which is 0.9% of all, taken as a real one of the same size, the sums over the zone give a mean frequency of 94 cm⁻¹, a zero-point energy of 17.4 meV per atom, and at 298 K an entropy of 46.5 and a heat capacity of 24.5 J/(K·mol of atoms).", "It's calculated as a metal, without LO–TO splitting, so if the real crystal has a gap, the top of each band of modes may be too low.", "The remaining notes are on the crystal's structure and ground state.", "Learned potentials relaxed some other structures of this formula and put them higher, and DFT didn't calculate them, so one may still be lower.", "The ground state's bands, in r²SCAN+rVV10, touch or overlap only slightly, and that functional can close a real gap."]}, "run_times": {"this_property": ["Our DFT code, r²SCAN+rVV10 single point, 57 runs: from 16 s (15 atoms, 288 k-points) to 3.1 min (30 atoms, 144 k-points) on 16 vCPUs (AMD EPYC), summing to 1.8 h.", "phonopy, phonon spectrum and thermal properties from given force constants (15 atoms): 2 s on 4 vCPUs (AMD EPYC).", "phonopy, phonon density of states from given force constants (15 atoms): 2 s on 4 vCPUs (AMD EPYC).", "phonopy, phonon dispersion from given force constants (15 atoms): 2 s on 4 vCPUs (AMD EPYC).", "Together these used 29 vCPU-hours."]}}